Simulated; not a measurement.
{"step": "O–H → H on another O, sought towards the channel's middle, in a cell of charge +1", "site": "one of the stack's own O atoms", "place": "1.9 Å into the amorphous Al₂O₃ from interface 2, β-Ga₂O₃(-201) over amorphous Al₂O₃", "stack": "amorphous Al₂O₃ on β-Ga₂O₃(-201)", "series": ["a proton's hop in amorphous Al₂O₃, towards the channel's middle, in a stack of amorphous Al₂O₃ on β-Ga₂O₃(-201), by its depth at interface 2, β-Ga₂O₃(-201) over amorphous Al₂O₃"], "model": "The clean cell has 270 atoms and is 10.6 × 10.6 Å in the plane. It repeats 14 Å of β-Ga₂O₃ and 11 Å of amorphous Al₂O₃, with no vacuum. The periodic stack has 14 Å of β-Ga₂O₃(-201), at its own lattice, and 11 Å of amorphous Al₂O₃, with two abrupt interfaces and no hydrogen. The glass was melted and quenched between the crystal's faces, with springs to keep the crystal whole, on the learned potential NEP89, and then annealed on the learned potential PET-MAD, while a restraint kept the layers from polarising along the normal. This one was chosen from 8 that r²SCAN relaxed, by their energies, gaps, built-in fields and odd coordinations. r²SCAN aged it by keeping whichever of 350 local disturbances lowered it, and relaxed its atoms and its period. It keeps a mean in-plane tension of 4 GPa, the interfaces' own included. It is one model of many possible local structures. The Al₂O₃ has partly ordered, following the crystal, with its O in five planes, so it is no true glass, though its band edges are taken as the glass's.", "method": "Plane-wave PAW DFT in our DFT code, with waves that fade out about a cutoff of 510 eV and end at 561, the one k-point (¼, ¼, ¼) and 0.01 eV of Gaussian smearing. A model of springs sketched routes for this step, with its possible partners and the sides from which they meet. A learned potential followed those, and proposed 2 routes. The meta-GGA r²SCAN took a single point at each one's top, and relaxed the ends of the lowest 1, with all atoms free in a fixed lattice. It ran a climbing-image nudged elastic band of five inner images on 1 of them. The screened hybrid HSE06 then relaxed that route's ends and band again. The values in the double range-separated hybrid HISS are single points on HSE06's structures. A charge's periodic images are removed by this study's own solution of Komsa and Pasquarello's model for layered dielectrics. A band edge is the bulk's in the same functional, lined up by the potential in its layer. Every functional's start, top and end were solved with a search for lower electronic states. This is one step at one site of one model, and another mechanism can be lower. The energies have no vibrations, tunnelling or temperature.", "known_errors": "Against 10 measured activation energies of H₂'s reaction with dangling bonds and of the H's loss, with zero-point terms, HSE06 was 0.35 eV off on average (16% of their size). That missed our marks, but beat predicting no change between like cases. The others' mean misses were: HISS 0.36 eV (17%), r²SCAN 0.39 eV (18%). At the Si and Ge of a channel, its barriers counted from H₂ in the gas were on average 0.33 eV too low (21%), and its energies to free an H atom 0.48 eV too high (18%). Some of the measured barriers count from H₂ dissolved in the oxide, which could move that first error by 0.1 eV (6%) either way. Those are all in Si, SiGe, SiC or SiO₂, and no other material's, passivant's or step's energy was checked. In 162 cases drawn at random, a wider search from another seed found a top over 0.1 eV lower in r²SCAN for 11, by up to 1.05 eV (65% of its barrier). In 124 cases, VASP's r²SCAN barrier on the same structures differed by 0.01 eV on average (0.9%).", "notes": ["In HSE06 the program warned that an end may lie above its minimum, which would make the barrier from it too low."], "conventions": "The reaction energy is the end's less the start's. Each is this route's own local minimum, with the reactants or the products side by side, and their lowest form can lie well under it. Atoms keep their numbers in the clean stack, but for added ones and the site's own H, which follow those, and z runs across the layers. Each near atom is given in one periodic image, so a bond may cross the cell's edge. An IAO charge is an atom's charge in our DFT code's intrinsic atomic orbitals. This thin cell's gap is wider than the bulk's, so it can hold a carrier on atoms that it would leave in a thick layer.", "bonds_in_HSE06": {"broken": ["O139–Al185", "Al185–O254", "O208–H271"], "formed": ["Al185–O208", "O254–H271"]}, "barrier_eV": {"HSE06": 0.15, "HISS": 0.19, "r²SCAN": 0.13}, "reverse_barrier_eV": {"HSE06": 0.09, "HISS": 0.16, "r²SCAN": 0.08}, "reaction_energy_eV": {"HSE06": 0.06, "HISS": 0.03, "r²SCAN": 0.05}, "agreement_of_the_functionals": {"spread_of_the_barrier": "0.06 eV, or 40% of HSE06's barrier", "all_give_the_reaction_energy_one_sign": true}, "paths": {"HSE06": {"distance_along_it_angstrom": [0.0, 0.43, 0.84, 1.28, 1.5, 1.83, 2.17], "uncorrected_energy_eV": [0.0, 0.04, 0.16, 0.05, 0.08, 0.07, 0.05], "lengths_angstrom": {"O139–Al185": [2.13, 1.99, 1.98, 1.99, 2.17, 2.5, 2.77], "Al185–O208": [2.47, 2.34, 2.14, 1.97, 1.96, 1.93, 1.91], "Al185–O254": [1.96, 2.08, 2.25, 2.46, 2.46, 2.52, 2.63], "O208–H271": [0.99, 1.02, 1.2, 1.55, 1.54, 1.54, 1.53], "O254–H271": [1.59, 1.49, 1.19, 1.0, 1.0, 0.99, 0.99]}}, "r²SCAN": {"distance_along_it_angstrom": [0.0, 0.26, 0.53, 0.79, 1.19, 1.6, 2.03], "uncorrected_energy_eV": [0.0, 0.01, 0.08, 0.14, 0.04, 0.07, 0.04], "lengths_angstrom": {"O139–Al185": [2.15, 2.05, 2.01, 2.01, 2.0, 2.38, 2.75], "Al185–O208": [2.47, 2.4, 2.26, 2.15, 1.99, 1.95, 1.92], "Al185–O254": [1.97, 2.02, 2.14, 2.23, 2.42, 2.48, 2.62], "O208–H271": [1.0, 1.01, 1.05, 1.21, 1.53, 1.54, 1.54], "O254–H271": [1.59, 1.52, 1.41, 1.2, 1.01, 1.0, 1.0]}}}, "hydrogen's_vibrations_in_r²SCAN": {"moving_atoms_with_all_others_held": ["H271"], "harmonic_modes_per_cm": {"start": [834, 1373, 2949], "top": [442, 1312, 1597], "end": [958, 1300, 2875]}, "note": "The top's unstable mode needs atoms that are held here, so it isn't among these, and the top's zero-point term keeps a mode too many.", "zero_point_energy_to_add_eV": {"barrier": {"H": -0.112, "D": -0.079}, "reverse_barrier": {"H": -0.11, "D": -0.078}, "reaction_energy": {"H": -0.001, "D": -0.001}}}, "electrons_in_HSE06": {"gap of β-Ga₂O₃, eV": 4.19, "start": {"iao_charges": {"H271": 0.37, "O208": -0.77, "O254": -0.8}}, "top": {"iao_charges": {"H271": 0.36, "O208": -0.81, "O254": -0.77}}, "end": {"iao_charges": {"H271": 0.36, "O208": -0.86, "O254": -0.7}}}, "ends_in_HSE06": {"start": [{"atom": "H271", "bonds_angstrom": {"O208": 0.994}}, {"atom": "O208", "bonds_angstrom": {"H271": 0.994, "Al172": 1.839, "Al151": 1.882}, "bond_angles_degrees": [88.1, 97.6, 152.5]}, {"atom": "O254", "bonds_angstrom": {"Al185": 1.963, "Ga3": 1.969, "Ga1": 2.03, "Al178": 2.141}, "bond_angles_degrees": [94.0, 94.6, 95.1, 95.9, 99.3, 161.8]}], "end": [{"atom": "H271", "bonds_angstrom": {"O254": 0.991}}, {"atom": "O208", "bonds_angstrom": {"Al151": 1.9, "Al185": 1.913, "Al172": 1.916}, "bond_angles_degrees": [90.6, 130.3, 137.1]}, {"atom": "O254", "bonds_angstrom": {"H271": 0.991, "Al178": 1.928, "Ga3": 1.959, "Ga1": 2.081}, "bond_angles_degrees": [96.0, 104.3, 104.6, 104.8, 119.0, 125.8]}]}, "near_atoms_in_HSE06_angstrom": {"start": {"H271": [-0.14, 0.2, -0.31], "O254": [0.44, -0.73, 0.85], "O208": [-0.41, 1.11, -0.61], "Al185": [-0.91, 0.41, 1.7], "Al172": [1.36, 1.41, -1.05], "O213": [1.83, -0.2, -1.58], "Al151": [-2.19, 0.71, -1.06], "Al178": [1.56, -1.79, -0.64], "O229": [-2.33, 0.07, 0.65], "O252": [1.97, 1.8, 0.55], "Ga1": [2.06, -0.18, 1.94], "O139": [0.81, 0.93, 2.85], "O207": [0.08, -2.39, -1.5], "Ga3": [0.02, -2.3, 1.95], "Al187": [-1.58, -2.34, -1.07], "O257": [-2.39, -0.94, -1.81], "O267": [-1.86, -2.47, 0.7], "O135": [-1.14, -1.0, 2.91], "O204": [3.05, -1.38, 0.55], "O259": [-1.99, 1.3, -2.82], "O216": [1.32, -3.25, 0.58], "O146": [1.78, -1.94, 2.73]}, "top, those over 0.1 Å from the start": {"H271": [0.0, 0.0, 0.0], "O254": [0.49, -0.84, 0.69], "O208": [-0.41, 1.07, -0.35], "Al185": [-0.98, 0.56, 1.65], "O139": [0.67, 0.88, 2.68]}, "end, those over 0.1 Å from the start": {"H271": [0.07, -0.26, 0.19], "O254": [0.64, -0.89, 0.7], "O208": [-0.57, 1.08, -0.2], "Al185": [-1.32, 0.66, 1.51], "Al172": [1.18, 1.32, -0.94], "O229": [-2.68, 0.05, 0.61], "O139": [1.01, 1.01, 2.96], "O207": [0.1, -2.49, -1.5], "O135": [-1.09, -0.8, 2.7]}}, "run_times": ["r²SCAN relaxation in our DFT code (270 atoms): 60 s on 16 vCPUs (AMD EPYC).", "r²SCAN single point with a search for lower states in our DFT code (270 atoms): 108 s on 16 vCPUs (AMD EPYC).", "sketches of the reaction's routes from a model of springs: 4 s on 2 vCPUs (Intel Xeon).", "searches for saddles and their ends with a learned potential, and not DFT (271 atoms): 21 s on one shared H100.", "r²SCAN single point in our DFT code, 2 runs (271 atoms): 48 to 86 s each on 16 vCPUs (AMD EPYC).", "r²SCAN relaxation of a reaction's end in our DFT code, 2 runs (271 atoms): 111 to 177 s each on 16 vCPUs (AMD EPYC, AMD EPYC 9755).", "r²SCAN elastic band in our DFT code (271 atoms): 30 s on one H100.", "r²SCAN single point with a search for lower states in our DFT code, 3 runs (271 atoms): 11 to 12 s each on one H100.", "HSE06 relaxation in our DFT code (270 atoms): 278 s on 16 vCPUs (AMD EPYC).", "HSE06 single point with a search for lower states in our DFT code (270 atoms): 558 s on 32 vCPUs (AMD EPYC).", "HSE06 relaxation of a reaction's end in our DFT code (271 atoms): 16 s on one H100.", "HSE06 relaxation of a reaction's end in our DFT code (271 atoms): 403 s on 16 vCPUs (Intel Xeon 6975P-C).", "HSE06 elastic band in our DFT code (271 atoms): 2,072 s on 32 vCPUs (Intel Xeon).", "HSE06 single point with a search for lower states in our DFT code, 3 runs (271 atoms): 37 s each on one H100.", "HISS single point with a search for lower states in our DFT code, 3 runs (271 atoms): 53 to 55 s each on one H100.", "HISS single point with a search for lower states in our DFT code (270 atoms): 734 s on 32 vCPUs (AMD EPYC).", "r²SCAN displacements of hydrogen in our DFT code, 3 runs (271 atoms): 227 to 308 s each on 16 vCPUs (Intel Xeon 6975P-C)."]}